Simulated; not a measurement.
{"series": "on several surfaces: Ti(OMe)₄ monomer binds at X–H and loses OMe as MeOH", "what_changes": "the surface", "about": "These values are gathered from the members' own records, and the series may have further members that aren't given here. A pair of members is compared in the methods that have both. The methods disagree on it if two put it in opposite orders, each by more than any stated margin, and it's otherwise too close to tell if one is within that margin. Signs are counted likewise. A percentage is null where the mean size is within the margin. Agreement between methods doesn't show that they're right.", "quantities": [{"quantity": "the barrier from the lowest earlier minimum on the surface to the saddle, in eV", "methods_and_checks": [{"for": ["Si(100)-(2×1), with one H on each dimer atom"], "about": "Plane-wave PAW DFT on slabs in VASP 6.6.1, with no zero-point terms. A learned potential proposed the structures, r²SCAN+rVV10 converged them, and any other method is a single point on those. This sort of step hasn't been checked against measurements. Where 17 of our saddles' energies from the gas were set against experiments, mostly for small molecules on silicon and metals, r²SCAN+rVV10 was off by 0.38 eV on average (70% of their mean size), and too low in 16. On the same structures the error was 0.30 eV (55%) in rev-vdW-DF2, 0.28 eV (51%) in RPBE. These checks, and any counts of repeated searches, are from calculations in our DFT code, another code. On our DFT code's structures for 81 cases, VASP's barriers and energies differed from that code's by a mean 0.016 eV in r²SCAN+rVV10 (1.4% of their mean size), by 0.009 eV or less in HSE06-D3(BJ) and RPBE (under 1%), and by 0.031 eV in rev-vdW-DF2 (3%). In the 38 quickest of 64 cases that were repeated whole, r²SCAN+rVV10's values differed by a median 0.013 eV (1%). But three of those searches ended with another path or site, and had values up to fourfold, or 1.5 eV, apart. RPBE has no dispersion term, so can put a state that dispersion binds, as it does a large adsorbed molecule, far too high. The methods' agreement is therefore also counted without it. A value “on a cluster” is a hybrid's on the slab, corrected to the named method on a cluster that is cut from it, and so isn't independent of that hybrid's."}, {"for": ["hydroxylated α-Al₂O₃(0001), with 15.3 bridging OH per nm²"], "about": "Plane-wave PAW DFT on slabs in VASP 6.6.1, with no zero-point terms. A learned potential proposed the structures, r²SCAN+rVV10 converged them, and any other method is a single point on those. This sort of step missed our check against measurements. Against 4 measured apparent activation energies, of silanes with silica's OH and of water with Al–CH₃, with zero-point terms added, r²SCAN+rVV10 was off by 0.27 eV on average (31% of their mean size), and too low in 2. On the same structures the error was 0.26 eV (30%) in HSE06-D3(BJ), 0.28 eV (33%) in rev-vdW-DF2, 0.48 eV (56%) in RPBE. Of 5 differences over 0.3 eV between those cases, r²SCAN+rVV10 had the right sign in 3, and was off by 0.45 eV (55%) on average. One reference was measured in supercritical CO₂, and one is our slope through two measured rates. No barrier of a metal precursor, or on a nitride, was checked. As a rough test of energies, one molecule's ligand exchanges in r²SCAN+rVV10 released this share of a whole cycle's measured heat, which includes the film's condensation: 72% for Al₂O₃. These checks, and any counts of repeated searches, are from calculations in our DFT code, another code. On our DFT code's structures for 81 cases, VASP's barriers and energies differed from that code's by a mean 0.016 eV in r²SCAN+rVV10 (1.4% of their mean size), by 0.009 eV or less in HSE06-D3(BJ) and RPBE (under 1%), and by 0.031 eV in rev-vdW-DF2 (3%). In the 38 quickest of 64 cases that were repeated whole, r²SCAN+rVV10's values differed by a median 0.013 eV (1%). But three of those searches ended with another path or site, and had values up to fourfold, or 1.5 eV, apart. RPBE has no dispersion term, so can put a state that dispersion binds, as it does a large adsorbed molecule, far too high. The methods' agreement is therefore also counted without it."}, {"for": ["α-cristobalite SiO₂(101) with 4.9 single silanols per nm²", "β-Si₃N₄(0001) with 6.0 NH₂ and 6.0 NH per nm²"], "about": "Plane-wave PAW DFT on slabs in VASP 6.6.1, with no zero-point terms. A learned potential proposed the structures, r²SCAN+rVV10 converged them, and any other method is a single point on those. This sort of step missed our check against measurements. Against 4 measured apparent activation energies, of silanes with silica's OH and of water with Al–CH₃, with zero-point terms added, r²SCAN+rVV10 was off by 0.27 eV on average (31% of their mean size), and too low in 2. On the same structures the error was 0.26 eV (30%) in HSE06-D3(BJ), 0.28 eV (33%) in rev-vdW-DF2, 0.48 eV (56%) in RPBE. Of 5 differences over 0.3 eV between those cases, r²SCAN+rVV10 had the right sign in 3, and was off by 0.45 eV (55%) on average. One reference was measured in supercritical CO₂, and one is our slope through two measured rates. No barrier of a metal precursor, or on a nitride, was checked. As a rough test of energies, one molecule's ligand exchanges in r²SCAN+rVV10 released this share of a whole cycle's measured heat, which includes the film's condensation: 72% for Al₂O₃. These checks, and any counts of repeated searches, are from calculations in our DFT code, another code. On our DFT code's structures for 81 cases, VASP's barriers and energies differed from that code's by a mean 0.016 eV in r²SCAN+rVV10 (1.4% of their mean size), by 0.009 eV or less in HSE06-D3(BJ) and RPBE (under 1%), and by 0.031 eV in rev-vdW-DF2 (3%). In the 38 quickest of 64 cases that were repeated whole, r²SCAN+rVV10's values differed by a median 0.013 eV (1%). But three of those searches ended with another path or site, and had values up to fourfold, or 1.5 eV, apart. RPBE has no dispersion term, so can put a state that dispersion binds, as it does a large adsorbed molecule, far too high. The methods' agreement is therefore also counted without it. A value “on a cluster” is a hybrid's on the slab, corrected to the named method on a cluster that is cut from it, and so isn't independent of that hybrid's."}], "members": [{"member": "Si(100)-(2×1), with one H on each dimer atom", "r²SCAN+rVV10": 1.21, "HSE06-D3(BJ)": 1.12, "rev-vdW-DF2": 1.15, "RPBE": 1.25, "ωB97M-V on a cluster": 1.35}, {"member": "hydroxylated α-Al₂O₃(0001), with 15.3 bridging OH per nm²", "note": "Its own record lists a doubt.", "r²SCAN+rVV10": 0.58, "HSE06-D3(BJ)": 0.68, "rev-vdW-DF2": 0.61, "RPBE": 1.13}, {"member": "α-cristobalite SiO₂(101) with 4.9 single silanols per nm²", "r²SCAN+rVV10": 0.02, "HSE06-D3(BJ)": 0.03, "rev-vdW-DF2": 0.01, "RPBE": 0.08, "ωB97M-V on a cluster": 0.05}, {"member": "β-Si₃N₄(0001) with 6.0 NH₂ and 6.0 NH per nm²", "r²SCAN+rVV10": 0.71, "HSE06-D3(BJ)": 0.66, "rev-vdW-DF2": 0.65, "RPBE": 0.61, "ωB97M-V on a cluster": 0.77}], "agreement": {"margin": 0.03, "all methods but RPBE and ωB97M-V on a cluster": {"on_each_member's_sign": {"agree": 3, "disagree": 0, "too_close_to_tell": 1}, "on_each_pair's_order": {"agree": 5, "disagree": 0, "too_close_to_tell": 1}}, "all methods": {"on_each_member's_sign": {"agree": 3, "disagree": 0, "too_close_to_tell": 1}, "on_each_pair's_order": {"agree": 5, "disagree": 1}}, "HSE06-D3(BJ) against r²SCAN+rVV10": {"on_each_member's_sign": {"agree": 3, "disagree": 0, "too_close_to_tell": 1}, "on_each_pair's_order": {"agree": 5, "disagree": 0, "too_close_to_tell": 1}, "mean_difference": -0.0075, "mean_absolute_difference_as_percent_of_the_mean_size": 9.9, "mean_absolute_difference_in_changes_between_members_as_percent_of_their_mean_size": 17.0}, "rev-vdW-DF2 against r²SCAN+rVV10": {"on_each_member's_sign": {"agree": 3, "disagree": 0, "too_close_to_tell": 1}, "on_each_pair's_order": {"agree": 6, "disagree": 0}, "mean_difference": -0.025, "mean_absolute_difference_as_percent_of_the_mean_size": 6.3, "mean_absolute_difference_in_changes_between_members_as_percent_of_their_mean_size": 8.6}, "RPBE against r²SCAN+rVV10": {"on_each_member's_sign": {"agree": 3, "disagree": 0, "too_close_to_tell": 1}, "on_each_pair's_order": {"agree": 5, "disagree": 1}, "mean_difference": 0.138, "mean_absolute_difference_as_percent_of_the_mean_size": 29.8, "mean_absolute_difference_in_changes_between_members_as_percent_of_their_mean_size": 53.2}, "ωB97M-V on a cluster against r²SCAN+rVV10": {"on_each_member's_sign": {"agree": 2, "disagree": 0, "too_close_to_tell": 1}, "on_each_pair's_order": {"agree": 3, "disagree": 0}, "mean_difference": 0.0767, "mean_absolute_difference_as_percent_of_the_mean_size": 11.9, "mean_absolute_difference_in_changes_between_members_as_percent_of_their_mean_size": 9.2}}}, {"quantity": "the largest rise on the whole way from the reactants to the products, any desorption included, in eV", "methods_and_checks": [{"for": ["Si(100)-(2×1), with one H on each dimer atom"], "about": "Plane-wave PAW DFT on slabs in VASP 6.6.1, with no zero-point terms. A learned potential proposed the structures, r²SCAN+rVV10 converged them, and any other method is a single point on those. This sort of step hasn't been checked against measurements. Where 17 of our saddles' energies from the gas were set against experiments, mostly for small molecules on silicon and metals, r²SCAN+rVV10 was off by 0.38 eV on average (70% of their mean size), and too low in 16. On the same structures the error was 0.30 eV (55%) in rev-vdW-DF2, 0.28 eV (51%) in RPBE. These checks, and any counts of repeated searches, are from calculations in our DFT code, another code. On our DFT code's structures for 81 cases, VASP's barriers and energies differed from that code's by a mean 0.016 eV in r²SCAN+rVV10 (1.4% of their mean size), by 0.009 eV or less in HSE06-D3(BJ) and RPBE (under 1%), and by 0.031 eV in rev-vdW-DF2 (3%). In the 38 quickest of 64 cases that were repeated whole, r²SCAN+rVV10's values differed by a median 0.013 eV (1%). But three of those searches ended with another path or site, and had values up to fourfold, or 1.5 eV, apart. RPBE has no dispersion term, so can put a state that dispersion binds, as it does a large adsorbed molecule, far too high. The methods' agreement is therefore also counted without it. A value “on a cluster” is a hybrid's on the slab, corrected to the named method on a cluster that is cut from it, and so isn't independent of that hybrid's."}, {"for": ["hydroxylated α-Al₂O₃(0001), with 15.3 bridging OH per nm²"], "about": "Plane-wave PAW DFT on slabs in VASP 6.6.1, with no zero-point terms. A learned potential proposed the structures, r²SCAN+rVV10 converged them, and any other method is a single point on those. This sort of step missed our check against measurements. Against 4 measured apparent activation energies, of silanes with silica's OH and of water with Al–CH₃, with zero-point terms added, r²SCAN+rVV10 was off by 0.27 eV on average (31% of their mean size), and too low in 2. On the same structures the error was 0.26 eV (30%) in HSE06-D3(BJ), 0.28 eV (33%) in rev-vdW-DF2, 0.48 eV (56%) in RPBE. Of 5 differences over 0.3 eV between those cases, r²SCAN+rVV10 had the right sign in 3, and was off by 0.45 eV (55%) on average. One reference was measured in supercritical CO₂, and one is our slope through two measured rates. No barrier of a metal precursor, or on a nitride, was checked. As a rough test of energies, one molecule's ligand exchanges in r²SCAN+rVV10 released this share of a whole cycle's measured heat, which includes the film's condensation: 72% for Al₂O₃. These checks, and any counts of repeated searches, are from calculations in our DFT code, another code. On our DFT code's structures for 81 cases, VASP's barriers and energies differed from that code's by a mean 0.016 eV in r²SCAN+rVV10 (1.4% of their mean size), by 0.009 eV or less in HSE06-D3(BJ) and RPBE (under 1%), and by 0.031 eV in rev-vdW-DF2 (3%). In the 38 quickest of 64 cases that were repeated whole, r²SCAN+rVV10's values differed by a median 0.013 eV (1%). But three of those searches ended with another path or site, and had values up to fourfold, or 1.5 eV, apart. RPBE has no dispersion term, so can put a state that dispersion binds, as it does a large adsorbed molecule, far too high. The methods' agreement is therefore also counted without it."}, {"for": ["α-cristobalite SiO₂(101) with 4.9 single silanols per nm²", "β-Si₃N₄(0001) with 6.0 NH₂ and 6.0 NH per nm²"], "about": "Plane-wave PAW DFT on slabs in VASP 6.6.1, with no zero-point terms. A learned potential proposed the structures, r²SCAN+rVV10 converged them, and any other method is a single point on those. This sort of step missed our check against measurements. Against 4 measured apparent activation energies, of silanes with silica's OH and of water with Al–CH₃, with zero-point terms added, r²SCAN+rVV10 was off by 0.27 eV on average (31% of their mean size), and too low in 2. On the same structures the error was 0.26 eV (30%) in HSE06-D3(BJ), 0.28 eV (33%) in rev-vdW-DF2, 0.48 eV (56%) in RPBE. Of 5 differences over 0.3 eV between those cases, r²SCAN+rVV10 had the right sign in 3, and was off by 0.45 eV (55%) on average. One reference was measured in supercritical CO₂, and one is our slope through two measured rates. No barrier of a metal precursor, or on a nitride, was checked. As a rough test of energies, one molecule's ligand exchanges in r²SCAN+rVV10 released this share of a whole cycle's measured heat, which includes the film's condensation: 72% for Al₂O₃. These checks, and any counts of repeated searches, are from calculations in our DFT code, another code. On our DFT code's structures for 81 cases, VASP's barriers and energies differed from that code's by a mean 0.016 eV in r²SCAN+rVV10 (1.4% of their mean size), by 0.009 eV or less in HSE06-D3(BJ) and RPBE (under 1%), and by 0.031 eV in rev-vdW-DF2 (3%). In the 38 quickest of 64 cases that were repeated whole, r²SCAN+rVV10's values differed by a median 0.013 eV (1%). But three of those searches ended with another path or site, and had values up to fourfold, or 1.5 eV, apart. RPBE has no dispersion term, so can put a state that dispersion binds, as it does a large adsorbed molecule, far too high. The methods' agreement is therefore also counted without it. A value “on a cluster” is a hybrid's on the slab, corrected to the named method on a cluster that is cut from it, and so isn't independent of that hybrid's."}], "members": [{"member": "Si(100)-(2×1), with one H on each dimer atom", "r²SCAN+rVV10": 1.21, "HSE06-D3(BJ)": 1.12, "rev-vdW-DF2": 1.15, "RPBE": 1.75, "ωB97M-V on a cluster": 1.35}, {"member": "hydroxylated α-Al₂O₃(0001), with 15.3 bridging OH per nm²", "note": "Its own record lists a doubt.", "r²SCAN+rVV10": 0.82, "HSE06-D3(BJ)": 0.76, "rev-vdW-DF2": 0.75, "RPBE": 1.52}, {"member": "α-cristobalite SiO₂(101) with 4.9 single silanols per nm²", "r²SCAN+rVV10": 0.89, "HSE06-D3(BJ)": 0.7, "rev-vdW-DF2": 0.77, "RPBE": 0.64, "ωB97M-V on a cluster": 0.79}, {"member": "β-Si₃N₄(0001) with 6.0 NH₂ and 6.0 NH per nm²", "r²SCAN+rVV10": 1.07, "HSE06-D3(BJ)": 0.81, "rev-vdW-DF2": 0.9, "RPBE": 1.35, "ωB97M-V on a cluster": 0.88}], "agreement": {"margin": 0.03, "all methods but RPBE and ωB97M-V on a cluster": {"on_each_member's_sign": {"agree": 4, "disagree": 0}, "on_each_pair's_order": {"agree": 5, "disagree": 1}}, "all methods": {"on_each_member's_sign": {"agree": 4, "disagree": 0}, "on_each_pair's_order": {"agree": 4, "disagree": 2}}, "HSE06-D3(BJ) against r²SCAN+rVV10": {"on_each_member's_sign": {"agree": 4, "disagree": 0}, "on_each_pair's_order": {"agree": 5, "disagree": 1}, "mean_difference": -0.15, "mean_absolute_difference_as_percent_of_the_mean_size": 15.0, "mean_absolute_difference_in_changes_between_members_as_percent_of_their_mean_size": 51.9}, "rev-vdW-DF2 against r²SCAN+rVV10": {"on_each_member's_sign": {"agree": 4, "disagree": 0}, "on_each_pair's_order": {"agree": 5, "disagree": 0, "too_close_to_tell": 1}, "mean_difference": -0.105, "mean_absolute_difference_as_percent_of_the_mean_size": 10.5, "mean_absolute_difference_in_changes_between_members_as_percent_of_their_mean_size": 28.1}, "RPBE against r²SCAN+rVV10": {"on_each_member's_sign": {"agree": 4, "disagree": 0}, "on_each_pair's_order": {"agree": 4, "disagree": 2}, "mean_difference": 0.318, "mean_absolute_difference_as_percent_of_the_mean_size": 44.4, "mean_absolute_difference_in_changes_between_members_as_percent_of_their_mean_size": 230.4}, "ωB97M-V on a cluster against r²SCAN+rVV10": {"on_each_member's_sign": {"agree": 3, "disagree": 0}, "on_each_pair's_order": {"agree": 3, "disagree": 0}, "mean_difference": -0.05, "mean_absolute_difference_as_percent_of_the_mean_size": 13.6, "mean_absolute_difference_in_changes_between_members_as_percent_of_their_mean_size": 103.1}}}, {"quantity": "the saddle's energy from the gas, in eV", "methods_and_checks": [{"for": ["Si(100)-(2×1), with one H on each dimer atom"], "about": "Plane-wave PAW DFT on slabs in VASP 6.6.1, with no zero-point terms. A learned potential proposed the structures, r²SCAN+rVV10 converged them, and any other method is a single point on those. This sort of step hasn't been checked against measurements. Where 17 of our saddles' energies from the gas were set against experiments, mostly for small molecules on silicon and metals, r²SCAN+rVV10 was off by 0.38 eV on average (70% of their mean size), and too low in 16. On the same structures the error was 0.30 eV (55%) in rev-vdW-DF2, 0.28 eV (51%) in RPBE. These checks, and any counts of repeated searches, are from calculations in our DFT code, another code. On our DFT code's structures for 81 cases, VASP's barriers and energies differed from that code's by a mean 0.016 eV in r²SCAN+rVV10 (1.4% of their mean size), by 0.009 eV or less in HSE06-D3(BJ) and RPBE (under 1%), and by 0.031 eV in rev-vdW-DF2 (3%). In the 38 quickest of 64 cases that were repeated whole, r²SCAN+rVV10's values differed by a median 0.013 eV (1%). But three of those searches ended with another path or site, and had values up to fourfold, or 1.5 eV, apart. RPBE has no dispersion term, so can put a state that dispersion binds, as it does a large adsorbed molecule, far too high. The methods' agreement is therefore also counted without it. A value “on a cluster” is a hybrid's on the slab, corrected to the named method on a cluster that is cut from it, and so isn't independent of that hybrid's."}, {"for": ["hydroxylated α-Al₂O₃(0001), with 15.3 bridging OH per nm²"], "about": "Plane-wave PAW DFT on slabs in VASP 6.6.1, with no zero-point terms. A learned potential proposed the structures, r²SCAN+rVV10 converged them, and any other method is a single point on those. This sort of step missed our check against measurements. Against 4 measured apparent activation energies, of silanes with silica's OH and of water with Al–CH₃, with zero-point terms added, r²SCAN+rVV10 was off by 0.27 eV on average (31% of their mean size), and too low in 2. On the same structures the error was 0.26 eV (30%) in HSE06-D3(BJ), 0.28 eV (33%) in rev-vdW-DF2, 0.48 eV (56%) in RPBE. Of 5 differences over 0.3 eV between those cases, r²SCAN+rVV10 had the right sign in 3, and was off by 0.45 eV (55%) on average. One reference was measured in supercritical CO₂, and one is our slope through two measured rates. No barrier of a metal precursor, or on a nitride, was checked. As a rough test of energies, one molecule's ligand exchanges in r²SCAN+rVV10 released this share of a whole cycle's measured heat, which includes the film's condensation: 72% for Al₂O₃. These checks, and any counts of repeated searches, are from calculations in our DFT code, another code. On our DFT code's structures for 81 cases, VASP's barriers and energies differed from that code's by a mean 0.016 eV in r²SCAN+rVV10 (1.4% of their mean size), by 0.009 eV or less in HSE06-D3(BJ) and RPBE (under 1%), and by 0.031 eV in rev-vdW-DF2 (3%). In the 38 quickest of 64 cases that were repeated whole, r²SCAN+rVV10's values differed by a median 0.013 eV (1%). But three of those searches ended with another path or site, and had values up to fourfold, or 1.5 eV, apart. RPBE has no dispersion term, so can put a state that dispersion binds, as it does a large adsorbed molecule, far too high. The methods' agreement is therefore also counted without it."}, {"for": ["α-cristobalite SiO₂(101) with 4.9 single silanols per nm²", "β-Si₃N₄(0001) with 6.0 NH₂ and 6.0 NH per nm²"], "about": "Plane-wave PAW DFT on slabs in VASP 6.6.1, with no zero-point terms. A learned potential proposed the structures, r²SCAN+rVV10 converged them, and any other method is a single point on those. This sort of step missed our check against measurements. Against 4 measured apparent activation energies, of silanes with silica's OH and of water with Al–CH₃, with zero-point terms added, r²SCAN+rVV10 was off by 0.27 eV on average (31% of their mean size), and too low in 2. On the same structures the error was 0.26 eV (30%) in HSE06-D3(BJ), 0.28 eV (33%) in rev-vdW-DF2, 0.48 eV (56%) in RPBE. Of 5 differences over 0.3 eV between those cases, r²SCAN+rVV10 had the right sign in 3, and was off by 0.45 eV (55%) on average. One reference was measured in supercritical CO₂, and one is our slope through two measured rates. No barrier of a metal precursor, or on a nitride, was checked. As a rough test of energies, one molecule's ligand exchanges in r²SCAN+rVV10 released this share of a whole cycle's measured heat, which includes the film's condensation: 72% for Al₂O₃. These checks, and any counts of repeated searches, are from calculations in our DFT code, another code. On our DFT code's structures for 81 cases, VASP's barriers and energies differed from that code's by a mean 0.016 eV in r²SCAN+rVV10 (1.4% of their mean size), by 0.009 eV or less in HSE06-D3(BJ) and RPBE (under 1%), and by 0.031 eV in rev-vdW-DF2 (3%). In the 38 quickest of 64 cases that were repeated whole, r²SCAN+rVV10's values differed by a median 0.013 eV (1%). But three of those searches ended with another path or site, and had values up to fourfold, or 1.5 eV, apart. RPBE has no dispersion term, so can put a state that dispersion binds, as it does a large adsorbed molecule, far too high. The methods' agreement is therefore also counted without it. A value “on a cluster” is a hybrid's on the slab, corrected to the named method on a cluster that is cut from it, and so isn't independent of that hybrid's."}], "members": [{"member": "Si(100)-(2×1), with one H on each dimer atom", "r²SCAN+rVV10": 0.66, "HSE06-D3(BJ)": 0.49, "rev-vdW-DF2": 0.63, "RPBE": 1.75, "ωB97M-V on a cluster": 0.74}, {"member": "hydroxylated α-Al₂O₃(0001), with 15.3 bridging OH per nm²", "note": "Its own record lists a doubt.", "r²SCAN+rVV10": -0.84, "HSE06-D3(BJ)": -0.77, "rev-vdW-DF2": -0.61, "RPBE": 1.52}, {"member": "α-cristobalite SiO₂(101) with 4.9 single silanols per nm²", "r²SCAN+rVV10": -1.15, "HSE06-D3(BJ)": -0.96, "rev-vdW-DF2": -0.91, "RPBE": 0.64, "ωB97M-V on a cluster": -1.05}, {"member": "β-Si₃N₄(0001) with 6.0 NH₂ and 6.0 NH per nm²", "r²SCAN+rVV10": -0.27, "HSE06-D3(BJ)": -0.27, "rev-vdW-DF2": -0.09, "RPBE": 1.35, "ωB97M-V on a cluster": -0.2}], "agreement": {"margin": 0.03, "all methods but RPBE and ωB97M-V on a cluster": {"on_each_member's_sign": {"agree": 4, "disagree": 0}, "on_each_pair's_order": {"agree": 6, "disagree": 0}}, "all methods": {"on_each_member's_sign": {"agree": 1, "disagree": 3}, "on_each_pair's_order": {"agree": 5, "disagree": 1}}, "HSE06-D3(BJ) against r²SCAN+rVV10": {"on_each_member's_sign": {"agree": 4, "disagree": 0}, "on_each_pair's_order": {"agree": 6, "disagree": 0}, "mean_difference": 0.0225, "mean_absolute_difference_as_percent_of_the_mean_size": 14.7, "mean_absolute_difference_in_changes_between_members_as_percent_of_their_mean_size": 19.2}, "rev-vdW-DF2 against r²SCAN+rVV10": {"on_each_member's_sign": {"agree": 4, "disagree": 0}, "on_each_pair's_order": {"agree": 6, "disagree": 0}, "mean_difference": 0.155, "mean_absolute_difference_as_percent_of_the_mean_size": 23.3, "mean_absolute_difference_in_changes_between_members_as_percent_of_their_mean_size": 14.3}, "RPBE against r²SCAN+rVV10": {"on_each_member's_sign": {"agree": 1, "disagree": 3}, "on_each_pair's_order": {"agree": 5, "disagree": 1}, "mean_difference": 1.71, "mean_absolute_difference_as_percent_of_the_mean_size": 234.9, "mean_absolute_difference_in_changes_between_members_as_percent_of_their_mean_size": 66.3}, "ωB97M-V on a cluster against r²SCAN+rVV10": {"on_each_member's_sign": {"agree": 3, "disagree": 0}, "on_each_pair's_order": {"agree": 3, "disagree": 0}, "mean_difference": 0.0833, "mean_absolute_difference_as_percent_of_the_mean_size": 12.0, "mean_absolute_difference_in_changes_between_members_as_percent_of_their_mean_size": 1.7}}}, {"quantity": "the adsorption energy, in eV", "methods_and_checks": [{"for": ["Si(100)-(2×1), with one H on each dimer atom"], "about": "Plane-wave PAW DFT on slabs in VASP 6.6.1, with no zero-point terms. A learned potential proposed the structures, r²SCAN+rVV10 converged them, and any other method is a single point on those. This sort of step hasn't been checked against measurements. Where 17 of our saddles' energies from the gas were set against experiments, mostly for small molecules on silicon and metals, r²SCAN+rVV10 was off by 0.38 eV on average (70% of their mean size), and too low in 16. On the same structures the error was 0.30 eV (55%) in rev-vdW-DF2, 0.28 eV (51%) in RPBE. These checks, and any counts of repeated searches, are from calculations in our DFT code, another code. On our DFT code's structures for 81 cases, VASP's barriers and energies differed from that code's by a mean 0.016 eV in r²SCAN+rVV10 (1.4% of their mean size), by 0.009 eV or less in HSE06-D3(BJ) and RPBE (under 1%), and by 0.031 eV in rev-vdW-DF2 (3%). In the 38 quickest of 64 cases that were repeated whole, r²SCAN+rVV10's values differed by a median 0.013 eV (1%). But three of those searches ended with another path or site, and had values up to fourfold, or 1.5 eV, apart. RPBE has no dispersion term, so can put a state that dispersion binds, as it does a large adsorbed molecule, far too high. The methods' agreement is therefore also counted without it. A value “on a cluster” is a hybrid's on the slab, corrected to the named method on a cluster that is cut from it, and so isn't independent of that hybrid's."}, {"for": ["hydroxylated α-Al₂O₃(0001), with 15.3 bridging OH per nm²"], "about": "Plane-wave PAW DFT on slabs in VASP 6.6.1, with no zero-point terms. A learned potential proposed the structures, r²SCAN+rVV10 converged them, and any other method is a single point on those. This sort of step missed our check against measurements. Against 4 measured apparent activation energies, of silanes with silica's OH and of water with Al–CH₃, with zero-point terms added, r²SCAN+rVV10 was off by 0.27 eV on average (31% of their mean size), and too low in 2. On the same structures the error was 0.26 eV (30%) in HSE06-D3(BJ), 0.28 eV (33%) in rev-vdW-DF2, 0.48 eV (56%) in RPBE. Of 5 differences over 0.3 eV between those cases, r²SCAN+rVV10 had the right sign in 3, and was off by 0.45 eV (55%) on average. One reference was measured in supercritical CO₂, and one is our slope through two measured rates. No barrier of a metal precursor, or on a nitride, was checked. As a rough test of energies, one molecule's ligand exchanges in r²SCAN+rVV10 released this share of a whole cycle's measured heat, which includes the film's condensation: 72% for Al₂O₃. These checks, and any counts of repeated searches, are from calculations in our DFT code, another code. On our DFT code's structures for 81 cases, VASP's barriers and energies differed from that code's by a mean 0.016 eV in r²SCAN+rVV10 (1.4% of their mean size), by 0.009 eV or less in HSE06-D3(BJ) and RPBE (under 1%), and by 0.031 eV in rev-vdW-DF2 (3%). In the 38 quickest of 64 cases that were repeated whole, r²SCAN+rVV10's values differed by a median 0.013 eV (1%). But three of those searches ended with another path or site, and had values up to fourfold, or 1.5 eV, apart. RPBE has no dispersion term, so can put a state that dispersion binds, as it does a large adsorbed molecule, far too high. The methods' agreement is therefore also counted without it."}, {"for": ["α-cristobalite SiO₂(101) with 4.9 single silanols per nm²", "β-Si₃N₄(0001) with 6.0 NH₂ and 6.0 NH per nm²"], "about": "Plane-wave PAW DFT on slabs in VASP 6.6.1, with no zero-point terms. A learned potential proposed the structures, r²SCAN+rVV10 converged them, and any other method is a single point on those. This sort of step missed our check against measurements. Against 4 measured apparent activation energies, of silanes with silica's OH and of water with Al–CH₃, with zero-point terms added, r²SCAN+rVV10 was off by 0.27 eV on average (31% of their mean size), and too low in 2. On the same structures the error was 0.26 eV (30%) in HSE06-D3(BJ), 0.28 eV (33%) in rev-vdW-DF2, 0.48 eV (56%) in RPBE. Of 5 differences over 0.3 eV between those cases, r²SCAN+rVV10 had the right sign in 3, and was off by 0.45 eV (55%) on average. One reference was measured in supercritical CO₂, and one is our slope through two measured rates. No barrier of a metal precursor, or on a nitride, was checked. As a rough test of energies, one molecule's ligand exchanges in r²SCAN+rVV10 released this share of a whole cycle's measured heat, which includes the film's condensation: 72% for Al₂O₃. These checks, and any counts of repeated searches, are from calculations in our DFT code, another code. On our DFT code's structures for 81 cases, VASP's barriers and energies differed from that code's by a mean 0.016 eV in r²SCAN+rVV10 (1.4% of their mean size), by 0.009 eV or less in HSE06-D3(BJ) and RPBE (under 1%), and by 0.031 eV in rev-vdW-DF2 (3%). In the 38 quickest of 64 cases that were repeated whole, r²SCAN+rVV10's values differed by a median 0.013 eV (1%). But three of those searches ended with another path or site, and had values up to fourfold, or 1.5 eV, apart. RPBE has no dispersion term, so can put a state that dispersion binds, as it does a large adsorbed molecule, far too high. The methods' agreement is therefore also counted without it. A value “on a cluster” is a hybrid's on the slab, corrected to the named method on a cluster that is cut from it, and so isn't independent of that hybrid's."}], "members": [{"member": "Si(100)-(2×1), with one H on each dimer atom", "r²SCAN+rVV10": -0.55, "HSE06-D3(BJ)": -0.63, "rev-vdW-DF2": -0.51, "RPBE": 0.5, "ωB97M-V on a cluster": -0.62}, {"member": "hydroxylated α-Al₂O₃(0001), with 15.3 bridging OH per nm²", "note": "Its own record lists a doubt.", "r²SCAN+rVV10": -1.43, "HSE06-D3(BJ)": -1.44, "rev-vdW-DF2": -1.22, "RPBE": 0.39}, {"member": "α-cristobalite SiO₂(101) with 4.9 single silanols per nm²", "r²SCAN+rVV10": -1.17, "HSE06-D3(BJ)": -0.99, "rev-vdW-DF2": -0.92, "RPBE": 0.56, "ωB97M-V on a cluster": -1.1}, {"member": "β-Si₃N₄(0001) with 6.0 NH₂ and 6.0 NH per nm²", "r²SCAN+rVV10": -0.98, "HSE06-D3(BJ)": -0.93, "rev-vdW-DF2": -0.74, "RPBE": 0.75, "ωB97M-V on a cluster": -0.97}], "agreement": {"margin": 0.03, "all methods but RPBE and ωB97M-V on a cluster": {"on_each_member's_sign": {"agree": 4, "disagree": 0}, "on_each_pair's_order": {"agree": 6, "disagree": 0}}, "all methods": {"on_each_member's_sign": {"agree": 0, "disagree": 4}, "on_each_pair's_order": {"agree": 4, "disagree": 2}}, "HSE06-D3(BJ) against r²SCAN+rVV10": {"on_each_member's_sign": {"agree": 4, "disagree": 0}, "on_each_pair's_order": {"agree": 6, "disagree": 0}, "mean_difference": 0.035, "mean_absolute_difference_as_percent_of_the_mean_size": 7.7, "mean_absolute_difference_in_changes_between_members_as_percent_of_their_mean_size": 29.7}, "rev-vdW-DF2 against r²SCAN+rVV10": {"on_each_member's_sign": {"agree": 4, "disagree": 0}, "on_each_pair's_order": {"agree": 6, "disagree": 0}, "mean_difference": 0.185, "mean_absolute_difference_as_percent_of_the_mean_size": 17.9, "mean_absolute_difference_in_changes_between_members_as_percent_of_their_mean_size": 23.3}, "RPBE against r²SCAN+rVV10": {"on_each_member's_sign": {"agree": 0, "disagree": 4}, "on_each_pair's_order": {"agree": 4, "disagree": 2}, "mean_difference": 1.58, "mean_absolute_difference_as_percent_of_the_mean_size": 153.3, "mean_absolute_difference_in_changes_between_members_as_percent_of_their_mean_size": 81.6}, "ωB97M-V on a cluster against r²SCAN+rVV10": {"on_each_member's_sign": {"agree": 3, "disagree": 0}, "on_each_pair's_order": {"agree": 3, "disagree": 0}, "mean_difference": 0.00333, "mean_absolute_difference_as_percent_of_the_mean_size": 5.6, "mean_absolute_difference_in_changes_between_members_as_percent_of_their_mean_size": 22.6}}}, {"quantity": "the reaction energy, in eV", "methods_and_checks": [{"for": ["Si(100)-(2×1), with one H on each dimer atom"], "about": "Plane-wave PAW DFT on slabs in VASP 6.6.1, with no zero-point terms. A learned potential proposed the structures, r²SCAN+rVV10 converged them, and any other method is a single point on those. This sort of step hasn't been checked against measurements. Where 17 of our saddles' energies from the gas were set against experiments, mostly for small molecules on silicon and metals, r²SCAN+rVV10 was off by 0.38 eV on average (70% of their mean size), and too low in 16. On the same structures the error was 0.30 eV (55%) in rev-vdW-DF2, 0.28 eV (51%) in RPBE. These checks, and any counts of repeated searches, are from calculations in our DFT code, another code. On our DFT code's structures for 81 cases, VASP's barriers and energies differed from that code's by a mean 0.016 eV in r²SCAN+rVV10 (1.4% of their mean size), by 0.009 eV or less in HSE06-D3(BJ) and RPBE (under 1%), and by 0.031 eV in rev-vdW-DF2 (3%). In the 38 quickest of 64 cases that were repeated whole, r²SCAN+rVV10's values differed by a median 0.013 eV (1%). But three of those searches ended with another path or site, and had values up to fourfold, or 1.5 eV, apart. RPBE has no dispersion term, so can put a state that dispersion binds, as it does a large adsorbed molecule, far too high. The methods' agreement is therefore also counted without it. A value “on a cluster” is a hybrid's on the slab, corrected to the named method on a cluster that is cut from it, and so isn't independent of that hybrid's."}, {"for": ["hydroxylated α-Al₂O₃(0001), with 15.3 bridging OH per nm²"], "about": "Plane-wave PAW DFT on slabs in VASP 6.6.1, with no zero-point terms. A learned potential proposed the structures, r²SCAN+rVV10 converged them, and any other method is a single point on those. This sort of step missed our check against measurements. Against 4 measured apparent activation energies, of silanes with silica's OH and of water with Al–CH₃, with zero-point terms added, r²SCAN+rVV10 was off by 0.27 eV on average (31% of their mean size), and too low in 2. On the same structures the error was 0.26 eV (30%) in HSE06-D3(BJ), 0.28 eV (33%) in rev-vdW-DF2, 0.48 eV (56%) in RPBE. Of 5 differences over 0.3 eV between those cases, r²SCAN+rVV10 had the right sign in 3, and was off by 0.45 eV (55%) on average. One reference was measured in supercritical CO₂, and one is our slope through two measured rates. No barrier of a metal precursor, or on a nitride, was checked. As a rough test of energies, one molecule's ligand exchanges in r²SCAN+rVV10 released this share of a whole cycle's measured heat, which includes the film's condensation: 72% for Al₂O₃. These checks, and any counts of repeated searches, are from calculations in our DFT code, another code. On our DFT code's structures for 81 cases, VASP's barriers and energies differed from that code's by a mean 0.016 eV in r²SCAN+rVV10 (1.4% of their mean size), by 0.009 eV or less in HSE06-D3(BJ) and RPBE (under 1%), and by 0.031 eV in rev-vdW-DF2 (3%). In the 38 quickest of 64 cases that were repeated whole, r²SCAN+rVV10's values differed by a median 0.013 eV (1%). But three of those searches ended with another path or site, and had values up to fourfold, or 1.5 eV, apart. RPBE has no dispersion term, so can put a state that dispersion binds, as it does a large adsorbed molecule, far too high. The methods' agreement is therefore also counted without it."}, {"for": ["α-cristobalite SiO₂(101) with 4.9 single silanols per nm²", "β-Si₃N₄(0001) with 6.0 NH₂ and 6.0 NH per nm²"], "about": "Plane-wave PAW DFT on slabs in VASP 6.6.1, with no zero-point terms. A learned potential proposed the structures, r²SCAN+rVV10 converged them, and any other method is a single point on those. This sort of step missed our check against measurements. Against 4 measured apparent activation energies, of silanes with silica's OH and of water with Al–CH₃, with zero-point terms added, r²SCAN+rVV10 was off by 0.27 eV on average (31% of their mean size), and too low in 2. On the same structures the error was 0.26 eV (30%) in HSE06-D3(BJ), 0.28 eV (33%) in rev-vdW-DF2, 0.48 eV (56%) in RPBE. Of 5 differences over 0.3 eV between those cases, r²SCAN+rVV10 had the right sign in 3, and was off by 0.45 eV (55%) on average. One reference was measured in supercritical CO₂, and one is our slope through two measured rates. No barrier of a metal precursor, or on a nitride, was checked. As a rough test of energies, one molecule's ligand exchanges in r²SCAN+rVV10 released this share of a whole cycle's measured heat, which includes the film's condensation: 72% for Al₂O₃. These checks, and any counts of repeated searches, are from calculations in our DFT code, another code. On our DFT code's structures for 81 cases, VASP's barriers and energies differed from that code's by a mean 0.016 eV in r²SCAN+rVV10 (1.4% of their mean size), by 0.009 eV or less in HSE06-D3(BJ) and RPBE (under 1%), and by 0.031 eV in rev-vdW-DF2 (3%). In the 38 quickest of 64 cases that were repeated whole, r²SCAN+rVV10's values differed by a median 0.013 eV (1%). But three of those searches ended with another path or site, and had values up to fourfold, or 1.5 eV, apart. RPBE has no dispersion term, so can put a state that dispersion binds, as it does a large adsorbed molecule, far too high. The methods' agreement is therefore also counted without it. A value “on a cluster” is a hybrid's on the slab, corrected to the named method on a cluster that is cut from it, and so isn't independent of that hybrid's."}], "members": [{"member": "Si(100)-(2×1), with one H on each dimer atom", "r²SCAN+rVV10": 0.65, "HSE06-D3(BJ)": 0.33, "rev-vdW-DF2": 0.59, "RPBE": 1.2, "ωB97M-V on a cluster": 0.48}, {"member": "hydroxylated α-Al₂O₃(0001), with 15.3 bridging OH per nm²", "note": "Its own record lists a doubt.", "r²SCAN+rVV10": -1.17, "HSE06-D3(BJ)": -1.29, "rev-vdW-DF2": -0.98, "RPBE": 0.27}, {"member": "α-cristobalite SiO₂(101) with 4.9 single silanols per nm²", "r²SCAN+rVV10": -0.91, "HSE06-D3(BJ)": -0.95, "rev-vdW-DF2": -0.77, "RPBE": -0.02}, {"member": "β-Si₃N₄(0001) with 6.0 NH₂ and 6.0 NH per nm²", "r²SCAN+rVV10": 0.09, "HSE06-D3(BJ)": -0.12, "rev-vdW-DF2": 0.17, "RPBE": 0.91, "ωB97M-V on a cluster": -0.09}], "agreement": {"margin": 0.03, "all methods but RPBE and ωB97M-V on a cluster": {"on_each_member's_sign": {"agree": 3, "disagree": 1}, "on_each_pair's_order": {"agree": 6, "disagree": 0}}, "all methods": {"on_each_member's_sign": {"agree": 1, "disagree": 2, "too_close_to_tell": 1}, "on_each_pair's_order": {"agree": 5, "disagree": 1}}, "HSE06-D3(BJ) against r²SCAN+rVV10": {"on_each_member's_sign": {"agree": 3, "disagree": 1}, "on_each_pair's_order": {"agree": 6, "disagree": 0}, "mean_difference": -0.173, "mean_absolute_difference_as_percent_of_the_mean_size": 24.5, "mean_absolute_difference_in_changes_between_members_as_percent_of_their_mean_size": 14.4}, "rev-vdW-DF2 against r²SCAN+rVV10": {"on_each_member's_sign": {"agree": 4, "disagree": 0}, "on_each_pair's_order": {"agree": 6, "disagree": 0}, "mean_difference": 0.0875, "mean_absolute_difference_as_percent_of_the_mean_size": 16.7, "mean_absolute_difference_in_changes_between_members_as_percent_of_their_mean_size": 12.5}, "RPBE against r²SCAN+rVV10": {"on_each_member's_sign": {"agree": 2, "disagree": 1, "too_close_to_tell": 1}, "on_each_pair's_order": {"agree": 5, "disagree": 1}, "mean_difference": 0.925, "mean_absolute_difference_as_percent_of_the_mean_size": 131.2, "mean_absolute_difference_in_changes_between_members_as_percent_of_their_mean_size": 42.4}, "ωB97M-V on a cluster against r²SCAN+rVV10": {"on_each_member's_sign": {"agree": 1, "disagree": 1}, "on_each_pair's_order": {"agree": 1, "disagree": 0}, "mean_difference": -0.175, "mean_absolute_difference_as_percent_of_the_mean_size": 47.3, "mean_absolute_difference_in_changes_between_members_as_percent_of_their_mean_size": 1.8}}}]}